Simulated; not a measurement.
{"step": "Ni(iPr-dad)2* → Ni(CH3CH(CH3)NCHCHNC(CH3)CH3)(iPr-dad)* + H*", "covered_by": "Si*, 20 in the cell, or 13.0 a nm²", "abbreviations": {"iPr-dad": "1,4-diisopropyl-1,4-diazabutadiene, C8H16N2"}, "face": "NiSi(111)", "about": "Part of a network of reactions for the thermal atomic layer deposition of NiSi on itself. The slab was cut from the crystal at rev-vdW-DF2's lattice (a = 5.156, b = 3.364, c = 5.600 Å), and is 8.2 Å thick, with its lowest 57% of atoms held and Ni and Si outermost. In rev-vdW-DF2 it had the lowest surface energy, by only 1 to 3%, of 39 endings of 9 low-index faces that aren't polar, each in its smallest cell, at chemical potentials midway between those of the film's equilibria with its two neighbouring solids. In rev-vdW-DF2's tests of this slab with Cl, CO and an adatom, a finer k-mesh than the energies' moved an energy of adsorption by up to 0.01 eV (0.8%), a wider cell (where the site was the same) by 0.009 eV (0.7%), and more held layers by 0.03 eV (2.3%), where the percentages are of those energies' mean size.", "method": "Plane-wave PAW DFT in our DFT code. rev-vdW-DF2 made the structures and vibrations, from starts that learned potentials proposed, and r²SCAN+rVV10, optB88-vdW and RPBE are single points on those structures. optB88-vdW is close kin to rev-vdW-DF2, so their agreement shows little. RPBE has no dispersion, so it binds large fragments too weakly, to the slab and to each other. A star marks what is adsorbed. Energies are electronic, with no zero-point energy unless they say so. PET-MAD ran with D3 dispersion. The slab is Ni56Si64, with its lowest 68 atoms held, in a cell of 1.54 nm² by 32.5 Å, with a dipole correction. Its k-mesh is 2×2 shifted for structures and 3×3 shifted for energies, which are extrapolated from a Gaussian smearing of 0.2 eV. Each energy had a search for lower electronic states. rev-vdW-DF2's also tested for a magnet, and the other methods have spin only where it found one. In a bond or a structure the slab's atoms are marked (s) and the layer's (l), and z is from the slab's highest atom under the layer alone. Atoms count as bonded within 1.22 times the sum of their covalent radii plus 0.1 Å, and hollows of different stacking aren't told apart. Wavenumbers are with the slab held still, so by the reduced mass the stretch of a bond to one of its atoms is too low, by up to about half where that atom is much the lighter. The layer is held still too, so the stretch of a heavy atom's bond to one of its light atoms can be several times too low. The layer serves as the surface. Its atoms stay near their places in the lowest arrangement found in which all touch the slab, and none of the slab's moves by over about 1.8 Å. Each energy is taken against that layer alone. Whatever the equation names is added to the whole layer. Whether such a layer would form, or last at a process's temperature, isn't tested here. Each reactant and product is at its lowest found, in a cell of its own with the whole layer. But Ni(iPr-dad)2* was sought by landing the free molecule, so a lower form may lie behind a barrier. A path may pass through such a form, and the values still count from the given one.", "the_layer_alone_in_rev-vdW-DF2": {"copies_by_their_bonds": {"Si to 2 Si": 5, "Si to 1 Ni and 1 Si": 5, "Si to 1 Ni and 2 Si": 4, "Si to 2 Ni and 1 Si": 3, "Si to 1 Si": 2, "Si to 1 Ni and 3 Si": 1}, "contacts_of_bonding_length_between_copies": {"Si–Si": 28}}, "search": "The learned potential PET-MAD began 18 scans and 40 guesses with the bonds half made, and refined the lowest. DFT tried 3 of its lowest paths, and a lower one may exist. Moves between sites are taken to be faster than the step.", "known_errors": ["Against 15 barriers of small molecules on Ru, Rh, Ir and NiAl, derived from measurements (three are those of functionals that match molecular beams, one of them RPBE), the mean absolute error was 0.41 eV (46% of the mean size) in rev-vdW-DF2, 0.50 (55%) in r²SCAN+rVV10, 0.35 (39%) in optB88-vdW and 0.16 (18%) in RPBE. On average rev-vdW-DF2 put the 7 from the gas 0.56 eV (77%) too low, the 5 splittings on the surface 0.29 eV (31%) too low and the 3 recombinations 0.28 eV (22%) too high. In rev-vdW-DF2, 29 differences between them of over 0.2 eV (0.87 on average) were 58% off, and 86% had the right sign. So rev-vdW-DF2 missed our pass mark (0.2 eV and 25%, with differences under 50% off and 85% right in sign). RPBE met it. Trends between faces are barely tested. No measured case had a halogen, a precursor or a large ligand, or was on Mo or a silicide.", "In all 26 whole reactions that were checked against tabulated enthalpies (of metal halides, carbonyls and RuO₄), all four methods put the way from the gaseous precursor to the film too far uphill, by a mean 1.6 to 1.9 eV a molecule (47% to 57% of the mean size). Their spread doesn't show this error, and how it's shared among the steps is unknown.", "That check is of clean faces. Among spectators only two values were checked, water's binding among O on Ru and CO's barrier to burning among O on Rh (with 0.44 of a layer, against the measured 0.5), and the mean absolute error was 0.18 eV (20% of the mean size) in rev-vdW-DF2, 0.33 (37%) in r²SCAN+rVV10, 0.18 (21%) in optB88-vdW and 0.27 (30%) in RPBE. These are too few for a pass.", "A lower arrangement may exist. A fragment that is no step's reactant has seldom had such a start.", "Of 161 random states and tops on covered faces, a search twice as long from another seed found one lower by over 0.1 eV for 29 (18%), by 1.12 eV at most, and only a higher one for 25. It found one for 1 of the 2 that had none.", "In 14 random cases with no spin in the narrower cells, VASP's r²SCAN+rVV10 gave the saddles' heights over their two ends within 0.008 eV of this program's on average (1.0% of their mean size), and 0.04 eV at worst."], "outcome": "The top is a saddle that was converged on DFT's forces, with a negative curvature along its mode. DFT relaxations from its two sides gave the structures before and after it. Those could stop at 0.05 eV/Å, so either may be a shelf and no true minimum.", "top_above_the_reactants_eV": {"covered": {"rev-vdW-DF2": 0.58, "r²SCAN+rVV10": 0.17, "optB88-vdW": 0.61, "RPBE": 0.96, "range": "0.79 eV, 136% of their mean size (0.44 eV without RPBE)"}}, "top_above_the_free_molecule_eV": {"covered": {"rev-vdW-DF2": -0.63, "r²SCAN+rVV10": -0.98, "optB88-vdW": -0.88, "RPBE": 1.53, "range": "2.51 eV, 250% of their mean size (0.35 eV without RPBE)", "signs": "differ, but only by RPBE's"}, "clean": {"rev-vdW-DF2": -1.4, "r²SCAN+rVV10": -1.73, "optB88-vdW": -1.52, "RPBE": 1.25}}, "top_above_the_products_eV": {"covered": {"rev-vdW-DF2": 2.39, "r²SCAN+rVV10": 2.21, "optB88-vdW": 2.42, "RPBE": 1.67, "range": "0.75 eV, 35% of their mean size (0.21 eV without RPBE)"}, "clean": {"rev-vdW-DF2": 2.98, "r²SCAN+rVV10": 3.18, "optB88-vdW": 3.01, "RPBE": 2.58}}, "reaction_energy_eV": {"covered": {"rev-vdW-DF2": -1.81, "r²SCAN+rVV10": -2.04, "optB88-vdW": -1.81, "RPBE": -0.72, "range": "1.32 eV, 83% of their mean size (0.23 eV without RPBE)", "signs": "agree"}}, "rise_of_the_top_from_the_clean_face_eV": {"rev-vdW-DF2": 0.77, "r²SCAN+rVV10": 0.75, "optB88-vdW": 0.64, "RPBE": 0.29, "range": "0.48 eV, 78% of their mean size (0.13 eV without RPBE)", "signs": "agree"}, "rates": {"about": "By transition-state theory, at kT/h over the highest in free energy of the top and the two sides, with no tunnelling, diffusion or count of equivalent paths. Where two fragments meet, a constant is per site, and is to be multiplied by both coverages. The adsorbate's atoms vibrate harmonically on a rigid slab, with imaginary modes and those under 50 cm⁻¹ raised to that, which understates the entropy of what is loosely bound. They leave out the layer's own vibrations and the entropy of its arrangements.", "°C": [200, 300, 400], "forward": {"rev-vdW-DF2_zero_point_change_to_the_top_eV": -0.17, "rev-vdW-DF2_prefactor_over_the_top_at_300_°C_per_s": "3.5e+11", "log10_rate_constant_per_s": {"rev-vdW-DF2": [7.2, 8.0, 8.5], "r²SCAN+rVV10": [11.6, 11.6, 11.6], "optB88-vdW": [6.8, 7.7, 8.3], "RPBE": [3.2, 4.7, 5.7], "range": [8.4, 6.9, 5.9], "range_without_RPBE": [4.8, 3.9, 3.3]}}, "backward": {"rev-vdW-DF2_zero_point_change_to_the_top_eV": 0.02, "rev-vdW-DF2_prefactor_over_the_top_at_300_°C_per_s": "5.4e+12", "log10_rate_constant_per_s": {"rev-vdW-DF2": [-12.9, -8.5, -5.3], "r²SCAN+rVV10": [-11.0, -6.9, -4.0], "optB88-vdW": [-13.3, -8.8, -5.6], "RPBE": [-5.3, -2.2, 0.0], "range": [8.0, 6.6, 5.6], "range_without_RPBE": [2.3, 1.9, 1.6]}}, "from_the_gas": {"about": "Of an ideal gas that is trapped at every collision, and then either leaves or takes this step, on 15 sites a nm².", "collisions_per_site_and_s_at_10_Pa": [4400.0, 4000.0, 3700.0], "log10_chance_per_collision": {"rev-vdW-DF2": [-0.1, -0.9, -1.7], "r²SCAN+rVV10": [0.0, 0.0, 0.0], "optB88-vdW": [0.0, 0.0, -0.2], "RPBE": [-22.6, -19.8, -17.9], "range": [22.6, 19.8, 17.9], "range_without_RPBE": [0.1, 0.9, 1.7]}}}, "in_rev-vdW-DF2": {"apart": {"Ni(iPr-dad)2*": "no bond to the slab", "Ni(CH3CH(CH3)NCHCHNC(CH3)CH3)(iPr-dad)*": "Ni to 3 Si; N to 1 Si (×2); C to 1 Si", "H*": "H to 1 Si"}, "along_the_path": {"before": {"eV_against_the_top_on_the_structures_mesh": -0.34, "parting_C44–H45_Å": 1.13, "bonded": "C to 1 Si"}, "top": {"eV_against_the_top_on_the_structures_mesh": 0.0, "parting_C44–H45_Å": 1.55, "bonded": "C to 1 Si; H to 1 Si"}, "after": {"eV_against_the_top_on_the_structures_mesh": -0.21, "parting_C44–H45_Å": 2.24, "bonded": "C to 1 Si; H to 1 Si"}}, "at_the_top": {"bonds_to_the_slab_Å": {"C41–Si(l)": [2.07], "H45–Si(l)": [1.65]}, "own_bonds_Å": {"C2–C6": 1.53, "C6–C8": 1.53, "Ni1–N12": 1.91, "C6–N12": 1.48, "N12–C13": 1.33, "C13–C15": 1.41, "Ni1–N17": 1.95, "C15–N17": 1.32, "N17–C18": 1.47, "C18–C20": 1.53, "C18–C24": 1.53, "C28–C32": 1.53, "C32–C34": 1.53, "Ni1–N38": 1.93, "C32–N38": 1.48, "N38–C39": 1.29, "C39–C41": 1.48, "Ni1–N43": 1.92, "C41–N43": 1.44, "N43–C44": 1.35, "C44–C46": 1.52, "C44–C50": 1.51}, "bader_charge_e": -0.58, "bader_charges_e": {"Ni1": 0.86, "C2": 0.02, "C6": 0.33, "C8": 0.01, "N12": -1.06, "C13": 0.48, "C15": 0.5, "N17": -1.06, "C18": 0.36, "C20": 0.02, "C24": 0.03, "C28": 0.03, "C32": 0.33, "C34": 0.01, "N38": -1.11, "C39": 0.59, "C41": -0.13, "N43": -1.05, "C44": 0.47, "C46": 0.01, "C50": 0.01}, "work_function_eV": {"the_layer_alone": 4.51, "with_it": 3.24}, "moment_of_the_cell_μB": 0.66, "wavenumbers_cm-1": "616i 24 27 36 38 61 63 70 78 85 93 98 104 117 141 151 164 166 186 197 201 223 229 232 241 244 246 258 260 270 277 289 297 315 320 324 364 380 396 398 406 419 454 474 504 508 544 553 560 580 601 620 693 701 763 816 818 844 846 850 852 866 897 898 899 906 917 923 925 926 937 947 975 1000 1004 1026 1039 1060 1090 1092 1098 1110 1114 1118 1140 1146 1150 1157 1175 1215 1230 1264 1267 1284 1287 1292 1300 1319 1321 1338 1341 1345 1347 1355 1358 1361 1364 1377 1392 1406 1412 1422 1424 1427 1430 1432 1433 1436 1438 1443 1446 1449 1457 1459 1461 1471 1505 1568 2871 2890 2911 2919 2922 2929 2929 2936 2938 2942 2949 2971 2978 2985 2992 2996 3004 3004 3004 3007 3007 3012 3013 3017 3021 3023 3027 3031 3053 3059 3079"}}, "notes": ["Ni(iPr-dad)2* is bound differently on the clean face (Ni to 1 Si; N to 1 Si (×2); C to 1 Si), so the two faces' values are of unlike states.", "Ni(iPr-dad)2* is taken as it lands from the gas, with no full bond from its Ni to the slab. A form with one may be much lower, and may be the one in which it lands on another face.", "Some of the clean face's values are from a cell of another width.", "The top's structure and vibrations were found without spin. Its single point has spin, which lowers it by 0.04 eV in rev-vdW-DF2.", "In RPBE the reactant lies above the free molecule at this structure, so barriers and rates from that state mean little there."], "doubts": ["Some of these results are doubtful; see the notes after them."], "notes_on_the_results": {"doubts": ["Ni(CH3CH(CH3)NCHCHNC(CH3)CH3)(iPr-dad)* moves an atom of the slab or the layer by 0.76 Å, so it doesn't simply lie on the face as that was cut."]}, "run_times": ["a search for a fragment's layers with the learned potential PET-MAD (148 atoms): 4,664 s on 16 vCPUs (AMD EPYC).", "anneals by molecular dynamics, and relaxations with a learned potential, and not DFT (140 atoms): 184 s on one shared H100.", "relaxations with a learned potential, and not DFT (140 atoms): 2 s on one shared H100.", "rev-vdW-DF2 relaxation of a slab in our DFT code, 4 runs (140 atoms): 226 to 318 s each on 16 vCPUs (AMD EPYC, Intel Xeon).", "rev-vdW-DF2 single point on a slab in our DFT code, with a search for lower electronic states, 3 runs (140 atoms): 103 to 2,305 s each on 16 vCPUs (Intel Xeon).", "a search for a fragment's poses with the learned potential PET-MAD (193 atoms): 4,066 s on 16 vCPUs (Intel Xeon).", "a search for a step's saddles with the learned potential PET-MAD (193 atoms): 2,344 s on 16 vCPUs (Intel Xeon).", "rev-vdW-DF2 search for a saddle and its ends in our DFT code, with the learned potential PET-MAD choosing the steps (193 atoms): 4,916 s on 16 vCPUs (Intel Xeon).", "r²SCAN+rVV10 single point on a slab in our DFT code, with a search for lower electronic states (140 atoms): 508 s on 16 vCPUs (Intel Xeon).", "optB88-vdW single point on a slab in our DFT code, with a search for lower electronic states (140 atoms): 96 s on 16 vCPUs (AMD EPYC).", "RPBE single point on a slab in our DFT code, with a search for lower electronic states (140 atoms): 266 s on 16 vCPUs (Intel Xeon).", "a run of our DFT code that needed more memory (193 atoms): 296 s on 16 vCPUs (Intel Xeon).", "rev-vdW-DF2 single point on a slab in our DFT code, with a search for lower electronic states (193 atoms): 869 s on 32 vCPUs (AMD EPYC).", "r²SCAN+rVV10 single point on a slab in our DFT code, with a search for lower electronic states (193 atoms): 2,402 s on 32 vCPUs (Intel Xeon).", "optB88-vdW single point on a slab in our DFT code, with a search for lower electronic states (193 atoms): 1,456 s on 32 vCPUs (AMD EPYC).", "RPBE single point on a slab in our DFT code, with a search for lower electronic states (193 atoms): 490 s on 32 vCPUs (AMD EPYC).", "rev-vdW-DF2 force constants of an adsorbate by finite differences in our DFT code, 9 runs (193 atoms): 1,286 to 6,230 s each on 16 vCPUs (AMD EPYC, Intel Xeon)."]}